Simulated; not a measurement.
{"formula": "NbCr2", "space_group": "Fd-3m", "property": "the elastic constants, and the bulk, shear and Young's moduli", "method": {"name": "small strains, starting from the crystal as relaxed in PBE+D3", "program": "our DFT code", "run_in": "PBE+D3", "as_run": ["Our DFT code strained the relaxed crystal, in PBE+D3."], "in_general": "The cell is strained slightly along each independent direction, its atoms are relaxed, and the elastic constants are read from the stresses, in the ground state's own method and magnetic order. The moduli are Hill's means for a dense polycrystal at 0 K. They say how a perfect crystal gives at first, and nothing of when it yields or breaks. Our DFT code, VASP or ABINIT gives the forces and stresses, and our own scripts fit the constants to them. Outside our DFT code they also relax the atoms, and they correct VASP's stress for its cutoff."}, "notes": ["Our DFT code strained the relaxed crystal, in PBE+D3."], "structure": {"origin_choice": 2, "cell": {"a": 6.878}, "sites": [["Nb", "8a", 0.125, 0.125, 0.125], ["Cr", "16d", 0.5, 0.5, 0.5]], "relaxed_in": "PBE+D3", "starting_structure": "a measured one from the Crystallography Open Database"}, "values": {"bulk_modulus_in_GPa": 243, "shear_modulus_in_GPa": 66, "Young's_modulus_in_GPa": 182}, "notes_on_the_results": {"notes": ["Elastic constants in GPa (atoms relaxed under strains of about 2%): C₁₁ = 321, C₁₂ = 204, C₄₄ = 72.3.", "A polycrystal, by Hill's mean: bulk modulus 243 GPa, shear modulus 66.2 GPa, Young's modulus 182 GPa, Poisson's ratio 0.38."]}, "run_times": {"this_calculation": ["Our DFT code, PBE+D3 relaxation in a fixed cell for the elastic constants, 2 runs (6 atoms, 14×14×14 k-mesh, 3 steps): 11 s each on 16 vCPUs (AMD EPYC)."]}}